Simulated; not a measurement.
{"formula": "C20H40CoN4O12", "space_group": "P-1", "property": "Bader charges", "method": {"name": "r²SCAN+rVV10, with Bader's analysis of the density", "program": "our DFT code", "known_error": "In our tests on over 100 crystals, our DFT code's and VASP's mean charges of an element differed by 0.01 e in the median, and by about 0.3 e at most, in perchlorates, where our DFT code's match a calculation with all the electrons."}, "notes": ["Sites are numbered by element in the order of the structure's list, and are given only where an element's atoms differ by 0.05 e or more.", "A Bader charge is not an oxidation state: in a salt it's usually smaller, and in an alloy it also counts how the atoms share the space.", "Our own script averages the atoms' charges, and gives any maximum of the density on a bond between two like atoms of a non-metal or metalloid to those atoms.", "The remaining notes are on the crystal's structure and ground state.", "Without a U, the gap in r²SCAN+rVV10 of a compound with moments on an open d shell can be several times too narrow.", "r²SCAN+rVV10 can choose the wrong magnetic order, or give one to a crystal that really has none."], "caution": "The crystal's structure or ground state is in some doubt; see the notes after the results.", "structure": {"cell": {"a": 8.148, "b": 8.767, "c": 11.291, "alpha": 79.7, "beta": 70.79, "gamma": 60.61}, "sites": [["N", "2i", 0.1562, 0.4006, 0.6378], ["N", "2i", 0.3995, 0.497, 0.8457], ["H", "2i", -0.0492, 0.6478, 0.5949], ["H", "2i", 0.0652, 0.497, 0.8178], ["H", "2i", 0.108, 0.5365, 0.2209], ["H", "2i", 0.1012, 0.2802, 0.8138], ["H", "2i", 0.1596, 0.5382, 0.4672], ["H", "2i", 0.1797, 0.6331, 0.5848], ["H", "2i", 0.2373, 0.9537, 0.6105], ["H", "2i", 0.3747, 0.2725, 0.928], ["H", "2i", 0.2801, 0.0304, 0.0131], ["H", "2i", 0.3165, 0.4312, 0.0345], ["H", "2i", 0.3337, 0.9558, 0.3795], ["H", "2i", 0.2832, 0.75, 0.7811], ["H", "2i", 0.37, 0.9419, 0.8773], ["H", "2i", 0.3177, 0.1361, 0.6501], ["H", "2i", 0.3162, 0.6324, 0.2718], ["H", "2i", 0.3384, 0.149, 0.2189], ["H", "2i", 0.5651, 0.297, 0.9524], ["H", "2i", 0.4044, 0.2039, 0.3139], ["H", "2i", 0.4852, 0.4534, 0.3429], ["H", "2i", 0.4957, 0.656, 0.311], ["Co", "1a", 0, 0, 0], ["C", "2i", 0.0552, -0.0006, 0.3691], ["C", "2i", 0.0482, 0.4098, 0.7698], ["C", "2i", 0.1113, 0.0014, 0.2288], ["C", "2i", 0.1327, 0.9759, 0.5621], ["C", "2i", 0.1092, 0.5642, 0.5668], ["C", "2i", 0.1874, 0.9755, 0.4323], ["C", "2i", 0.2768, 0.6662, 0.8653], ["C", "2i", 0.2958, 0.2487, 0.5841], ["C", "2i", 0.4141, 0.3667, 0.9466], ["C", "2i", 0.4677, 0.5641, 0.2772], ["O", "2i", -0.0152, 1.0347, 0.8193], ["O", "2i", 0.1627, 0.7282, 0.969], ["O", "2i", 0.2523, 0.0298, 0.9342], ["O", "2i", 0.2484, 0.0385, 0.1683], ["O", "2i", 0.3937, 0.2319, 0.4727], ["O", "2i", 0.417, 0.2023, 0.2253]], "relaxed_in": "r²SCAN+rVV10", "starting_structure": "a measured one from the Crystallography Open Database"}, "values": {"mean_charges_e": {"N": -1.31, "H": 0.18, "Co": 1.47, "C": 0.59, "O": -1.26}, "charges_of_unlike_sites_e": {"H1": 0.05, "H2": 0.03, "H3": 0.04, "H4": 0.11, "H5": 0.06, "H6": 0.04, "H7": 0.08, "H8": 0.06, "H9": 0.64, "H10": 0.08, "H11": 0.06, "H12": 0.09, "H13": 0.64, "H14": 0.07, "H15": 0.04, "H16": 0.63, "H17": 0.06, "H18": 0.62, "H19": 0.07, "H20": 0.04, "C1": -0.04, "C2": 0.32, "C3": 1.71, "C4": -0.03, "C5": 0.33, "C6": -0.04, "C7": 1.51, "C8": 1.51, "C9": 0.31, "C10": 0.34}, "mean_basin_volumes_Å3": {"N": 11.6, "H": 5.4, "Co": 9.1, "C": 8.8, "O": 17.1}}, "ground_state": {"method": "r²SCAN+rVV10", "program": "our DFT code", "energy_above_hull_meV_per_atom": 126, "magnetic_order": "ferromagnetic", "kind_of_order_is_decided_in_this_method": false}, "notes_on_the_results": {"notes": ["The remaining notes are on the crystal's structure and ground state.", "The crystal's relaxation moved far from the starting structure.", "Its volume ends 11% smaller than in the measured structure from which it began. The calculation leaves out thermal and zero-point expansion.", "The magnetic order is undecided, since the lowest states are too close to rank with confidence. The spins lie 8.1 Å or more apart and hardly couple, so they would be paramagnetic at all but the lowest temperatures."]}, "run_times": {"this_property": ["Our DFT code, r²SCAN+rVV10 single point with Bader charges, with its SCF unconverged (77 atoms, 80 k-points, spin-polarised): 11 min on 16 vCPUs (AMD EPYC).", "Our DFT code, r²SCAN+rVV10 single point with Bader charges (77 atoms, 80 k-points, spin-polarised): 5.5 min on 32 vCPUs (AMD EPYC).", "Together these used 5.8 vCPU-hours."]}}